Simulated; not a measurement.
{"formula": "Bi3AsTe3S3", "space_group": "R3m", "property": "Pockels effect", "method": {"name": "r²SCAN perturbation theory for χ⁽²⁾, the Raman tensors and the Born charges, and r²SCAN+rVV10 finite displacements for the vibrations at Γ, in a clamped cell at 0 K and at low optical frequency", "program": "The DFT code, with our own scripts for combining those by Veithen, Gonze and Ghosez's formula", "known_error": "The error of these figures isn't known, since our tests against measurement counted no such run."}, "notes": ["Where a cation has a lone pair, as Pb, Bi and Sn can, r²SCAN can greatly overstate the polar distortion, as it did in PbTiO₃ and Sn₂P₂S₆.", "The remaining notes are on the crystal's structure and ground state.", "Without spin–orbit coupling, the gap in r²SCAN+rVV10 of a compound of Pb, Bi or Po can be far wider than the real one, as it is in PbTe and Bi₂Te₃.", "With spin–orbit coupling a gap in r²SCAN+rVV10 is usually too narrow, so it needn't be nearer the real one than the gap without."], "caution": "Some of these results are doubtful; see the notes after them.", "structure": {"cell": {"a": 4.109, "c": 58.888}, "sites": [["Bi", "3a", 0, 0, 0], ["Bi", "3a", 0, 0, 0.1049], ["Bi", "3a", 0, 0, 0.4996], ["As", "3a", 0, 0, 0.6104], ["Te", "3a", 0, 0, 0.1977], ["Te", "3a", 0, 0, 0.4072], ["Te", "3a", 0, 0, 0.9176], ["S", "3a", 0, 0, 0.3034], ["S", "3a", 0, 0, 0.6905], ["S", "3a", 0, 0, 0.8029]], "relaxed_in": "r²SCAN+rVV10", "starting_structure": "a calculated one, made by putting other elements into a structure from the Materials Project or the Crystallography Open Database and relaxing it with the learned potential PET-OMat"}, "values": {"largest_r_pm_per_V": null, "largest_n3r_pm_per_V": null, "largest_n3r_over_the_permittivity_along_the_field_pm_per_V": null}, "ground_state": {"method": "r²SCAN+rVV10", "program": "dft", "energy_above_hull_meV_per_atom": 39, "magnetic_order": "none"}, "notes_on_the_results": {"notes": ["This run failed a check, so its figures are only in these notes, as calculated, and aren't given as values. In r²SCAN+rVV10 the gap is only 0.25 eV, under our limit of 0.3 eV, below which a response of third order may be far off. In r²SCAN+rVV10 the least direct gap is only 0.28 eV, under our limit of 0.7 eV, below which a response of third order depends strongly on the gap, and may not be converged. In r²SCAN+rVV10 the least direct gap is only 0.28 eV, under our limit of 0.3 eV, below which the response to a field may not be converged. A polar vibration, at 8 cm⁻¹, is too near zero to tell whether the crystal would distort, since for such a vibration a real frequency under 20 cm⁻¹ can't be told from an imaginary one. That vibration's kinetic energy is 37% Bi, 34% As and 27% Te. The polar vibrations' springs are so weak, above all that of the one at 8 cm⁻¹, that an error of 0.06 eV/Å² in the force constants could change the result by more than a quarter.", "The electrons' response keeps r²SCAN's own gap, which is about 0.3 eV on its k-mesh, though a mesh can miss the band edges. The cell is clamped, as above its acoustic resonances, so the part that a piezoelectric strain adds is left out.", "r in pm/V, with its electrons' and its ions' parts in brackets, and x along a and z along c: r₂₂ = +135 (−9.68, +145), r₅₁ = −106 (+15.8, −122), r₃₃ = +11.2 (+5.07, +6.08), r₁₃ = +10.4 (+9.58, +0.80), and symmetry gives the rest.", "The largest coefficient for any polarisation of the light and direction of the field is 194 pm/V, for light polarised at θ = 61° from z and φ = 30° from x, and a field at θ = 87° from z and φ = −150° from x. The clamped permittivity along that field is 1019.", "Of that coefficient, taken as positive, the electrons give −20.3 pm/V and the ions +214. The ions' largest parts come from the vibrations at 8 cm⁻¹ (+166 pm/V, with its kinetic energy 37% on Bi, 34% on As and 27% on Te) and 33 cm⁻¹ (+29.2 pm/V, with 45% on Bi, 31% on As and 20% on S). With the force constants stiffer by an assumed error of 0.06 eV/Å², the largest r would be about 74.8 pm/V. With them as much softer, it could change far more.", "The electrons' refractive index n at low frequency is 4.797 for light polarised across c and 3.737 along it. A field E changes the refractive index n by −n³rE/2.", "The product n³r reaches 18689 pm/V, for light polarised at θ = 73° from z and φ = 30° from x, and a field at θ = 87° from z and φ = −150° from x. There n is 4.664 and r is 184 pm/V, of which the electrons give −17.3 pm/V and the ions +202. The ions' largest parts come from the vibrations at 8 cm⁻¹ (+156 pm/V, with its kinetic energy 37% on Bi, 34% on As and 27% on Te) and 33 cm⁻¹ (+27.9 pm/V, with 45% on Bi, 31% on As and 20% on S). With the force constants stiffer by an assumed error of 0.06 eV/Å², the r in the largest n³r would be about 72.6 pm/V. With them as much softer, it could change far more.", "The ratio of n³r to the clamped permittivity along the field reaches 102 pm/V, for light polarised at θ = 76° from z and φ = 30° from x, and a field at θ = 5° from z and φ = −150° from x. There n is 4.704, the clamped permittivity is 26.5, and r is 26.3 pm/V, of which the electrons give +7.78 pm/V and the ions +18.5. The ions' largest parts come from the vibrations at 8 cm⁻¹ (+13.4 pm/V, with its kinetic energy 37% on Bi, 34% on As and 27% on Te) and 33 cm⁻¹ (+2.42 pm/V, with 45% on Bi, 31% on As and 20% on S). With the force constants stiffer by an assumed error of 0.06 eV/Å², the r in the largest n³r over the permittivity would be about 16.6 pm/V. With them as much softer, it could change far more.", "Spin–orbit coupling, which this response leaves out, closes the crystal's calculated gap, and if it closes the real one these values don't hold."]}, "run_times": {"this_property": ["r²SCAN DFPT Raman tensors and χ⁽²⁾ with their ground state (10 atoms, 49 k-points, 1,323-point k-mesh for the density and further k-points of its own for the field's response): 35 min on 16 vCPUs (Intel Xeon).", "r²SCAN+rVV10 finite-difference Γ-point phonons with their ground state, 2 runs (10 atoms): 2.3 min (529 k-points) and 2.6 min (169 k-points) on 16 vCPUs.", "r²SCAN DFPT permittivity and Born charges with their ground state (10 atoms, 169 k-points, 2,700-point k-mesh for the density and further k-points of its own for the field's response): 2.8 min on 16 vCPUs (Intel Xeon).", "Together these used 11 vCPU-hours."]}}